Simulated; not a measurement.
{"formula": "CoMn(PO4)2", "space_group": "P1", "property": "band gap", "method": {"name": "HSE06, without phonons or spin–orbit coupling", "program": "dft", "known_error": "In our tests on 44 magnetic insulators of 3d metals, HSE06 missed the measured gap, mostly an edge of absorption, by 0.7 eV on average, and was usually too wide."}, "notes": ["The least direct gap is taken within one spin.", "HSE06's band edges were sought on its k-mesh, at points where the ground state's bands lie at or near their edges, and where its own levels pointed to a narrower gap. So a place that symmetry doesn't fix is usually taken from those bands, and is only rough.", "Coordinates of k are in the reciprocal axes of the conventional cell.", "The remaining notes are on the crystal's structure and ground state.", "r²SCAN+U can choose the wrong magnetic order, or give one to a crystal that really has none.", "With a U, an order of the d orbitals can distort a crystal far more than it really does."], "caution": "The crystal's structure or ground state is in some doubt; see the notes after the results.", "values": {"band_gap_eV": 2.09, "gap_type": "indirect", "valence_top_at": "zone-boundary point k = (0.5, −0.5, 0)", "conduction_bottom_at": "zone-boundary point k = (0, 0.5, 0)", "least_direct_gap_eV": 2.19, "least_direct_gap_at": "near k = (0, 0.33, 0)", "sizes_of_the_largest_moments_within_atomic_spheres_μB": {"Mn": 3.29, "Co": 3.12, "O": 0.11}}, "structure": {"cell": {"a": 8.272, "b": 8.354, "c": 8.419, "alpha": 119.37, "beta": 90.67, "gamma": 118.82}, "sites": [["Co", "1a", 0, 0, 0], ["Co", "1a", 0.1397, 0.7131, 0.8568], ["Co", "1a", 0.6463, 0.7164, 0.362], ["Mn", "1a", 0.2854, 0.4302, 0.7184], ["Mn", "1a", 0.5013, 0.9977, 0.4996], ["Mn", "1a", 0.781, 0.4257, 0.2148], ["P", "1a", 0.1062, 0.9318, 0.6121], ["P", "1a", 0.1877, 0.5095, 0.1108], ["P", "1a", 0.3913, 0.2144, 0.3206], ["P", "1a", 0.5953, 0.9136, 0.8108], ["P", "1a", 0.6835, 0.4969, 0.8945], ["P", "1a", 0.8941, 0.2141, 0.4017], ["O", "1a", 0.0258, 0.5366, 0.1668], ["O", "1a", 0.0565, 0.3908, 0.6029], ["O", "1a", 0.0969, 0.891, 0.7723], ["O", "1a", 0.1561, 0.1641, 0.6911], ["O", "1a", 0.1593, 0.2954, 0.0569], ["O", "1a", 0.2079, 0.5454, 0.9438], ["O", "1a", 0.2294, 0.0321, 0.124], ["O", "1a", 0.262, 0.8985, 0.535], ["O", "1a", 0.3229, 0.3284, 0.4808], ["O", "1a", 0.3905, 0.6959, 0.2748], ["O", "1a", 0.393, 0.7248, 0.7846], ["O", "1a", 0.4638, 0.0952, 0.3583], ["O", "1a", 0.5272, 0.5343, 0.8586], ["O", "1a", 0.5547, 0.4017, 0.3101], ["O", "1a", 0.5804, 0.8838, 0.6117], ["O", "1a", 0.6207, 0.1226, 0.9683], ["O", "1a", 0.6388, 0.2713, 0.7343], ["O", "1a", 0.6904, 0.5248, 0.0914], ["O", "1a", 0.7279, 0.0357, 0.4237], ["O", "1a", 0.7596, 0.887, 0.8424], ["O", "1a", 0.8383, 0.3477, 0.3714], ["O", "1a", 0.8829, 0.6721, 0.9109], ["O", "1a", 0.9074, 0.7692, 0.4546], ["O", "1a", 0.9497, 0.0843, 0.2428]], "relaxed_in": "r²SCAN+U (U = 2.3 eV on Co and 1.7 eV on Mn)", "starting_structure": "a calculated one from the Materials Project"}, "ground_state": {"method": "r²SCAN+U", "program": "dft", "energy_above_hull_meV_per_atom": 34, "band_gap_eV": 0.77, "magnetic_order": "ferrimagnetic", "kind_of_order_is_decided_in_this_method": false}, "notes_on_the_results": {"notes": ["Both edges belong to the majority spin.", "The remaining notes are on the crystal's structure and ground state.", "The crystal's relaxation began in space group R3 with 36 atoms in the primitive cell, and didn't keep that symmetry.", "The magnetic order is undecided, since the lowest states are too close to rank with confidence."]}, "run_times": {"this_property": ["HSE06 single point with band energies (36 atoms, 3×3×3 k-mesh, bands at 8 k-points, spin-polarised): 8.3 min on 16 vCPUs (Intel Xeon)."]}}